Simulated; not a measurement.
{"formula": "AgIn0.5Rh0.5O2", "space_group": "R-3m", "property": "random alloy", "of": {"alloy": "AgIn1-xRhxO2", "x": 0.5}, "method": {"name": "r²SCAN on a special quasirandom cell of 120 atoms, at 0 K and without the entropy of mixing; the gap is HSE06's without spin–orbit coupling, self-consistent on one k-point, plus what a dense mesh adds in the end members, and with degenerate band edges averaged", "program": "The DFT code, and icet 4.0 for the arrangement", "known_error": "In our tests on 13 compounds of Ru, Rh or Os without moments, to which it gave under 2.3 eV, HSE06's gap was always wider than the measured one, by 0.35 eV on average; in 15 alloys, mostly of tetrahedral semiconductors, its bowing was 0.2 eV off on average."}, "notes": ["The gap with spin–orbit coupling is HSE06's, less the 0.02 eV that the coupling takes from the end members' gaps in r²SCAN, in proportion.", "The distances are means over each shared site's 6 nearest atoms.", "The formation energy is relative to fcc Ag, fcc Rh, tetragonal In and O₂ molecules.", "Coordinates of k are in the reciprocal axes of the conventional cell."], "values": {"band_gap_eV": 2.04, "band_gap_with_spin_orbit_eV": 2.02, "gap_type": "indirect", "valence_top_at": "zone-boundary point k = (0, 0.5, 1)", "conduction_bottom_at": "Γ", "bowing_at_this_x_eV": 1.3, "end_members_gaps_in_this_structure_eV": {"AgInO2": 1.62, "AgRhO2": 2.11}, "mixing_energy_meV_per_atom": 6.5, "interaction_parameter_eV_per_shared_site": 0.104, "formation_energy_eV_per_atom": -0.974, "density_g_per_cm3": 7.54, "volume_Å3_per_atom": 13.7, "volume_above_vegards_law_percent": -0.2, "mean_nearest_neighbour_distances_Å": {"In–O": 2.17, "Rh–O": 2.06}}, "structure": {"cell": {"a": 3.178, "c": 18.803}, "sites": [["Ag", "3a", 0, 0, 0], [{"In": 0.5, "Rh": 0.5}, "3b", 0, 0, 0.5], ["O", "6c", 0, 0, 0.1112]], "relaxed_in": "r²SCAN", "starting_structure": "one between the relaxed AgInO2 and AgRhO2, both begun in the structure of AgInO2, which is a measured one from the Crystallography Open Database"}, "ground_state": {"method": "r²SCAN", "program": "dft", "energy_above_hull_meV_per_atom": 6}, "notes_on_the_results": {"notes": ["The bowing is of the gap from zone-boundary point k = (0, 0.5, 1) to Γ, which is 1.63 eV in AgInO2 and 3.10 in AgRhO2.", "The structure is the supercell's average, in AgInO2's symmetry, and the atoms lie up to 0.17 Å from its sites. A learned potential took the relaxation's first steps, and DFT finished it."]}, "run_times": {"this_property": ["r²SCAN single point, 12 runs: from 3 s (4 atoms, 196 k-points, spin-polarised) to 11 s (8 atoms, 100 k-points, spin-polarised, light settings) on 4 vCPUs (AMD EPYC), summing to 81 s.", "r²SCAN relaxation, 2 runs (4 atoms): 5 s (432 k-points, 5 steps) and 10 s (256 k-points, 4 steps) on 4 vCPUs (AMD EPYC).", "r²SCAN relaxation (120 atoms, 2×2×2 k-mesh, 4 steps): 2.4 min on 16 vCPUs (AMD EPYC).", "r²SCAN single point with band energies, 6 runs (4 atoms): from 5 s (400 k-points, bands at 33 k-points) to 11 s (400 k-points, bands at 269 k-points) on 4 vCPUs (AMD EPYC), summing to 43 s.", "r²SCAN single point with band energies (120 atoms, 1 k-point, bands at 16 k-points): 2.0 min on 16 vCPUs (AMD EPYC).", "The learned potential PET-MAD, first guess at the structure, which DFT may not use (4 atoms): 14 s on 4 vCPUs (AMD EPYC).", "The learned potential PET-MAD, relaxations of the shaken end members, with the choice of their supercell (120 atoms): 78 s on 4 vCPUs (AMD EPYC).", "HSE06 single point with band energies, 4 runs (4 atoms, bands at 6 k-points): from 11 s (30 k-points) to 20 s (432 k-points) on 16 vCPUs, summing to 61 s.", "icet and the learned potential PET-MAD, search for a special quasirandom structure, and its relaxation to start DFT from (120 atoms): 68 s on 4 vCPUs (AMD EPYC).", "r²SCAN+SOC single point with band energies, 2 runs (4 atoms, 30 k-points, bands at 6 k-points): 7 s each on 4 vCPUs (AMD EPYC).", "HSE06 single point with unfolded bands (120 atoms, 1 k-point, bands at 4 k-points): 40 min on 32 vCPUs (AMD EPYC).", "Together these used 23 vCPU-hours.", "Its runs, timed or not, include those on its pure end members."]}}